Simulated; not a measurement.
{"formula": "Mg2InPN4", "space_group": "Pmn2_1", "property": "point defect", "of": {"defect": "In on N's site", "site": ["N", "4b", 0.2078, 0.8188, 0.1046]}, "method": {"name": "HSE06 supercell at one k-point, with the atoms held where r²SCAN left them after a search in PBEsol, and corrected for its size", "program": "VASP 6.6.1, with our DFT code for the band gap and the permittivities, and pydefect 0.10.1 for the correction"}, "notes": ["VASP then ran HSE06 on six of the defect's structures and on the perfect cell, with the atoms held. Those are the states that were stable in r²SCAN or might become so, and the hybrid hasn't tested any other charge. The valence-band top is the perfect cell's highest level, moved by r²SCAN's step from its k-point to the true top, and the gap of 3.2 eV is HSE06's by our DFT code.", "The remaining notes are on the crystal's structure and ground state.", "The gap in r²SCAN is typically 20 to 30% too narrow, by our tests."], "caution": "Some of these results are doubtful; see the notes after them.", "values": {"host_band_gap_eV": 3.22, "stable_charges": [4, 3, 2, 1, 0, -1], "further_charges_may_be_stable": true, "transition_levels": [{"charges": "+4/+3", "above_valence_band_eV": 1.15, "below_conduction_band_eV": 2.06}, {"charges": "+3/+2", "above_valence_band_eV": 1.29, "below_conduction_band_eV": 1.92}, {"charges": "+2/+1", "above_valence_band_eV": 2.31, "below_conduction_band_eV": 0.91}, {"charges": "+1/0", "above_valence_band_eV": 2.36, "below_conduction_band_eV": 0.86}, {"charges": "0/-1", "above_valence_band_eV": 3.1, "below_conduction_band_eV": 0.12}]}, "structure": {"cell": {"a": 6.433, "b": 5.662, "c": 5.23}, "sites": [["Mg", "4b", 0.2472, 0.169, 0], ["In", "2a", 0, 0.3522, 0.4981], ["P", "2a", 0, 0.676, 0.9925], ["N", "2a", 0, 0.3938, 0.0828], ["N", "2a", 0, 0.6898, 0.6775], ["N", "4b", 0.2078, 0.8188, 0.1046]], "relaxed_in": "r²SCAN", "starting_structure": "a calculated one from the Alexandria database"}, "ground_state": {"method": "r²SCAN", "program": "our DFT code", "energy_above_hull_meV_per_atom": 8, "magnetic_order": "none"}, "notes_on_the_results": {"notes": ["Charges from +4 to −2 were calculated, in a supercell of 64 atoms whose images lie 10.0 Å apart. There, at one mean-value k-point, away from Γ, VASP relaxed 25 defect structures with PBEsol, and then, with r²SCAN, the best at each charge that the defect held. A relaxation stops, often at its first step in the second functional, once it is predicted to gain under 4 meV more in the first or 8 meV in the second, and that gain is counted. One that runs out of steps may have up to 50 meV left. The size correction (after Kumagai and Oba) uses a static permittivity of 7.8 to 9.9 by axis. Of three sites it is on the one that is lowest at a charge of −2, by 0.08 and 1.35 eV in PBEsol. Its other charges were started only there, and on another site its levels may differ.", "As the Fermi level rises through the gap, the defect's charge goes from +4 to +3, then +2, then +1, then 0, then −1. (+4/+3) lies 1.15 eV above the valence-band top and 2.06 eV below the conduction-band bottom. (+3/+2) lies 1.29 eV above the valence-band top and 1.92 eV below the conduction-band bottom. (+2/+1) lies 2.31 eV above the valence-band top and 0.91 eV below the conduction-band bottom. (+1/0) lies 2.36 eV above the valence-band top and 0.86 eV below the conduction-band bottom. (0/−1) lies 3.10 eV above the valence-band top and 0.12 eV below the conduction-band bottom.", "Counting from the valence-band top, the study from r²SCAN's energies, in the same gap, has (+4/+3) at 1.14 eV; (+3/+2) at 1.41 eV; (+2/+1) at 2.30 eV; (+1/0) at 2.39 eV; (0/−1) at 3.10 eV.", "At a charge of −1, with one unpaired electron and 49% of the atoms' spin on one In, it has 1 P at 2.36 Å, 2 Mg at 2.49 to 2.54 Å and 2 In at 2.62 to 3.11 Å, where N had 1 P at 1.67 Å, 2 Mg at 2.08 Å and 1 In at 2.19 Å, and lies 0.6 Å off the site, and 2 Mg atoms have moved 0.7 to 0.9 Å away from the defect's site. At a charge of 0, it has 1 P at 2.37 Å, 2 Mg at 2.55 to 2.64 Å and 2 In at 2.62 to 3.19 Å, where N had 1 P at 1.67 Å, 2 Mg at 2.08 Å and 1 In at 2.19 Å, and lies 0.6 Å off the site, and 2 Mg atoms have moved 0.8 to 0.9 Å away from the defect's site. At a charge of +1, with one unpaired electron and 40% of the atoms' spin on one In, it has 1 P at 2.44 Å, 1 In at 2.60 Å, 2 Mg at 2.62 to 2.74 Å and 2 N at 2.87 Å, where N had 1 P at 1.67 Å, 2 Mg at 2.08 Å and 1 In at 2.19 Å, and lies 0.7 Å off the site, and 2 Mg atoms have moved 0.8 to 1.0 Å away from the defect's site. At a charge of +2, it has 2 N at 2.37 to 2.54 Å, 1 In at 2.61 Å, 1 P at 2.61 Å and 1 Mg at 2.68 Å, where N had 1 P at 1.67 Å, 2 Mg at 2.08 Å and 1 In at 2.19 Å (of which 1 Mg is now 2.97 Å away), and lies 1.1 Å off the site, and one Mg atom has moved 1.6 Å away from the defect's site. At a charge of +3, with one unpaired electron and 67% of the atoms' spin on two In, one P and two N, it has 2 N at 2.28 to 2.71 Å, 1 Mg at 2.67 Å, 1 In at 2.73 Å and 1 P at 2.76 Å, where N had 1 P at 1.67 Å, 2 Mg at 2.08 Å and 1 In at 2.19 Å (of which 1 Mg is now 2.96 Å away), and lies 1.1 Å off the site, and one Mg atom has moved 1.6 Å away from the defect's site.", "No charge more positive than +4 was calculated, though it may reach one, so a level may be missing. Only the nearest neighbours are listed, so longer bonds may be left out.", "The charges +3 and +1 are stable by 0.07 eV at most, which is within this method's error, so they may not all be stable. HSE06 often makes so wide a gap too narrow, by a few tenths of an eV or, in the widest, by over 2 eV, so levels may lie further from one edge or both than is given, and one just inside the true gap may be missed."], "on_the_method": {"known_error": "This sort of defect wasn't checked systematically, but donors' levels deeper than 0.1 eV were 0.3 eV from measured ones on average, and anion vacancies' 0.5 eV."}}, "run_times": {"this_property": ["Our DFT code, r²SCAN single point (16 atoms, 48 k-points): 7 s on 4 vCPUs (Intel Xeon 6975P-C).", "Our DFT code, HSE06 single point with band energies (16 atoms, 54 k-points, bands at 2 k-points): 54 s on 16 vCPUs (AMD EPYC).", "Our DFT code, r²SCAN single point with band energies (16 atoms, 108 k-points, bands at 4 k-points): 18 s on 4 vCPUs (AMD EPYC).", "Our DFT code, r²SCAN DFPT Γ-point phonons, permittivity and Born charges with their ground state (16 atoms, 96 k-points, further k-points of its own for the field's response): 52 s on 16 vCPUs (AMD EPYC).", "pydefect, finite-size charge corrections, 32 runs: 2 to 3 s each on 4 vCPUs, summing to 70 s.", "Its runs, timed or not, include those on the perfect crystal, and the semilocal search for the defect's structures."]}}